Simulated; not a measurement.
{"formula": "FeCr2Te4", "space_group": "C2/m", "property": "surface energy and work function", "of": {"face": "(0 0 1)", "terminations": ["half a plane of Cr, with Te at 1.19 Å beneath it as cut", "half a plane of Cr, with Te at 1.34 Å beneath it as cut"]}, "method": {"name": "r²SCAN on a slab", "program": "dft", "known_error": "In our r²SCAN tests on four faces of Fe and Ni, work functions were 0.25 to 1.0 eV too low, and Fe's mean surface energy matched measurement; other magnets' are untested."}, "notes": ["The slab was started in the crystal's magnetic order, and no other was tried at the face.", "The surface stress is rough: in our test on one face of a metal, it went from 0.8 to 1.9 N/m with the mesh and the thickness.", "The moments are sizes, for each element's outermost atoms, however deep those lie. Each is within a sphere whose radius is about 0.4 of its atom's shortest bond, so a change in that bond at the face changes the value by that alone.", "The cut leaves half of one plane on each side, and a face that ends in a whole plane can have very different values.", "The cut breaks 10.5 Cr–Te (2.74 to 2.80 Å), 3.5 Fe–Te (2.76 Å) and 1.8 Fe–Cr (3.02 Å) bonds per nm², for the two new faces together.", "The slab's two sides differ, so its energy and stress are their means, and any pair of numbers is in the order of the terminations.", "The slab is bare and stoichiometric. A learned potential (PET-OMat) chose its cut and starting positions, from which r²SCAN relaxed it, with its middle held. A reconstruction may have been missed, and no other thickness was tried.", "The values leave out spin–orbit coupling.", "The remaining notes are on the crystal's structure and ground state.", "r²SCAN can give a metal moments that are too large, or that the real one lacks, and can choose the wrong order."], "structure": {"cell": {"a": 13.922, "b": 4.091, "c": 6.976, "beta": 120.53}, "sites": [["Fe", "2a", 0, 0, 0], ["Cr", "4i", 0.2518, 0, 0.2612], ["Te", "4i", 0.1256, 0, 0.4597], ["Te", "4i", 0.3718, 0, 0.0379]], "relaxed_in": "r²SCAN", "starting_structure": "a calculated one from the Materials Cloud three-dimensional crystals database, as copied in the data set Massive Atomic Diversity", "slab": {"atoms": 28, "thickness_A": 12.0, "surface_cell": {"a": 7.26, "b": 8.18, "gamma": 73.6}}}, "values": {"mean_surface_energy_J_per_m2": 0.69, "work_function_eV": [4.66, 4.26], "mean_tensile_surface_stress_averaged_over_directions_N_per_m": 0.4, "outer_atoms_move_out_from_slab_middle_A": [{"Cr": -0.74}, {"Cr": -0.45}], "moment_within_spheres_of_topmost_atoms_μB": [{"Cr": 3.55, "Fe": 3.25}, {"Cr": 3.67, "Fe": 3.17}], "their_moment_within_spheres_in_the_crystal_μB": [{"Cr": 3.28, "Fe": 3.24}, {"Cr": 3.28, "Fe": 3.24}]}, "ground_state": {"method": "r²SCAN", "program": "dft", "energy_above_hull_meV_per_atom": 52, "magnetic_order": "ferromagnetic"}, "notes_on_the_results": {"notes": ["Another cut of this face gives 0.69 J/m², as the mean of its two sides."]}, "run_times": {"this_property": ["The learned potential PET-OMat, first guess at the structure, which DFT may not use (7 atoms): 14 s on 4 vCPUs (AMD EPYC).", "The learned potential PET-OMat, screening and relaxations of candidate slabs, 3 runs (at most 96 atoms): from 26 s (1 face) to 2.4 min (16 faces) on 16 vCPUs, summing to 3.4 min.", "r²SCAN relaxation in a fixed cell, 5 runs (spin-polarised, cell with vacuum): from 38 s (14 atoms, 45 k-points, 5 steps) to 4.3 min (28 atoms, 25 k-points, 6 steps) on 16 vCPUs (AMD EPYC), summing to 12 min.", "r²SCAN single point, 10 runs (spin-polarised): from 53 s (14 atoms, 112 k-points, cell with vacuum) to 4.5 min (28 atoms, 56 k-points, cell with vacuum) on 16 vCPUs (AMD EPYC), summing to 23 min.", "Together these used 10 vCPU-hours.", "These runs were for 5 cuts of its faces together."]}}